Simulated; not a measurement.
{"subject": "a clean grain boundary", "material": "Cu (fcc)", "boundary": "Σ9 (111)/(-1-15)[1-10] asymmetric tilt boundary", "method": "Plane-wave PAW DFT in our DFT code, at 0 K, without vibrations or spin–orbit coupling. The cell is a periodic bicrystal of 72 atoms, with two equivalent boundaries about 13 Å apart. r²SCAN relaxed its atoms (to 0.01 eV/Å, from a shaken start in place of the program's test for saddles) and its third vector, with the other two held at r²SCAN's bulk lattice. The boundary's energy is the bicrystal's excess over the perfect crystal, on the same k-points in the plane. The work of separation is the energy to part one boundary into two faces in the same repeat, so it has no plastic work and no larger reconstruction. The faces are as the cut leaves them, and may keep part of the boundary. r²SCAN relaxed the faces on a coarser mesh, and their energy is on the bicrystal's. The values in PBEsol and RPBE are single points on r²SCAN's structures, scaled evenly to each method's own bulk volume. The bicrystal's mesh has 128 k-points, a Gaussian smearing of 0.15 eV is extrapolated to none, and the smooth cutoff's middle is 450 eV in r²SCAN, 450 eV in PBEsol and 450 eV in RPBE. The search for lower electronic states was on for these energies.", "search": "Potentials only proposed the structures. 11,649 trials, many with annealing, varied the grains' slide and the boundary's number of atoms, in repeats of up to 6 coincidence cells. Most ran on the learned potential NEP89, and the learned potential PET-MAD ranked the best. The first two searches, which were independent, did not end on the same energy. r²SCAN relaxed 7 candidates, and this is the lowest that ended soundly, or the simplest within 0.003 J/m² plus 0.7% of it. The cut is the weakest that the potential found among 68 flat and wavy ones, with the two weakest compared in r²SCAN.", "lab_check": "This sort missed its lab check, of clean boundaries in metals. The median of three of our higher-energy boundaries stood for a polycrystal. The energies were measured hot, and ours are at 0 K. Works of separation are unchecked.", "our_tests": "These are of samples from all our crystals. Of 62 boundaries searched again, about three times as long and from other seeds, 4 fell by 3 to 5% in energy and no other by over 1%. In 30, grains 1.7 times as thick changed the energy by 1.3% on average (at most 6.5%), and the excess volume by 0.03 Å (10% of its mean). Relaxing 13 again, with no symmetry and the program's own tolerances and test for saddles, left 12 within 0.5%, while one grain of the other transformed. On six, VASP's r²SCAN was within 3% of our DFT code's in the work of separation, and in the energy within 4%, or 0.003 J/m² for a twin of 0.02.", "doubts": ["Some of these results are doubtful; see the notes after them."], "geometry": {"disorientation_deg": 38.9, "lower_grain's_directions": {"x": "[1-10]", "y": "[11-2]"}, "r²SCAN_lattice_constants_A": [3.576, 3.576, 3.576], "in_series": ["the misorientation of the (114) twin, on other planes through [1-10], at 35.3° (the plane's inclination to (114))"]}, "boundary_energy_J_m2": {"r²SCAN": 0.731, "PBEsol": 0.754, "RPBE": 0.591}, "work_of_separation_J_m2": {"r²SCAN": 2.71, "PBEsol": 2.85, "RPBE": 1.88}, "agreement": "The methods agree on the sign of the boundary's energy, and span 22% of r²SCAN's value. The methods agree on the sign of the work of separation, and span 36% of r²SCAN's value.", "r²SCAN_form": {"about": "A bond joins atoms within 3.05 Å. An atom is disturbed if its nearest shells, of twelve or more atoms, lie, as a root mean square, over a tenth of the shortest bond from their places in either grain. A hole's radius is the distance from its middle to the nearest nucleus. Counts are for one boundary.", "excess_volume_A3_per_A2": 0.14, "repeat_in_coincidence_cells": 2, "repeat's_area_A2": 33.2, "the_boundary's_plane_is": "no mirror or glide plane", "disturbed_atoms_per_nm2": 48.2, "net_bonds_missing_per_nm2": 6.0, "bonds_cut_in_separation_per_nm2": 54.2, "shortest_distances_A": {"bicrystal": {"Cu–Cu": 2.4}, "bulk": {"Cu–Cu": 2.53}}, "roomiest_hole's_radius_A": {"bicrystal": 1.91, "bulk": 1.79}}, "r²SCAN_sites": {"about": "The 12 most disturbed of the boundary's unlike sites, and then the bulk's.", "columns": ["element", "height_over_the_boundary_A", "in_each_repeat", "bonds", "shortest_bond_A", "mean_bond_A", "voronoi_volume_A3", "bader_charge_e"], "rows": [["Cu", 0.48, 1, 11, 2.43, 2.5, 11.6, 0.0], ["Cu", 0.37, 1, 11, 2.41, 2.47, 11.0, -0.04], ["Cu", -1.53, 1, 12, 2.42, 2.55, 11.5, -0.03], ["Cu", 0.35, 1, 11, 2.41, 2.52, 11.6, -0.02], ["Cu", -1.59, 1, 12, 2.45, 2.53, 11.5, 0.0], ["Cu", -1.42, 1, 12, 2.43, 2.59, 12.1, 0.03], ["Cu", -1.64, 1, 12, 2.42, 2.53, 11.2, -0.04], ["Cu", -1.55, 1, 11, 2.4, 2.52, 11.8, 0.0], ["Cu", 1.01, 1, 13, 2.47, 2.64, 12.4, 0.02], ["Cu", 2.35, 1, 11, 2.41, 2.48, 11.2, -0.01], ["Cu", 0.7, 1, 11, 2.4, 2.52, 11.8, 0.0], ["Cu", 2.79, 1, 11, 2.43, 2.51, 11.7, 0.0], ["Cu", "bulk", null, 12, 2.53, 2.53, 11.4, 0.0]]}, "r²SCAN_other_forms": [{"repeat_in_coincidence_cells": 2, "boundary_energy_J_m2": 0.739, "excess_volume_A3_per_A2": 0.18}, {"repeat_in_coincidence_cells": 1, "boundary_energy_J_m2": 0.742, "excess_volume_A3_per_A2": 0.2}], "r²SCAN_structure": {"about": "The relaxed bicrystal, in Cartesian Å. One boundary lies at z = 12.53, and the other at about -1.", "cell": [[2.528, 0.0, 0.0], [0.0, 13.138, 0.0], [0.0, 6.147, 25.054]], "atoms": ["Cu 1.90 10.55 0.31", "Cu 0.63 3.90 0.61", "Cu 0.63 8.40 0.72", "Cu 0.63 12.74 0.75", "Cu 1.90 6.12 0.78", "Cu 1.90 1.79 0.84", "Cu 0.63 9.89 2.63", "Cu 1.90 12.03 2.74", "Cu 1.90 7.66 2.76", "Cu 1.90 3.29 2.79", "Cu 0.63 5.44 2.81", "Cu 0.63 1.08 2.84", "Cu 1.90 9.14 4.75", "Cu 0.63 11.31 4.79", "Cu 0.63 6.93 4.82", "Cu 1.90 13.50 4.85", "Cu 0.63 2.55 4.87", "Cu 1.90 4.73 4.88", "Cu 0.63 8.41 6.83", "Cu 1.90 10.58 6.85", "Cu 0.63 12.78 6.87", "Cu 1.90 6.21 6.90", "Cu 1.90 1.83 6.93", "Cu 0.63 3.99 6.97", "Cu 1.90 12.06 8.88", "Cu 1.90 7.70 8.91", "Cu 0.63 9.85 8.93", "Cu 0.63 5.48 8.96", "Cu 0.63 14.25 8.98", "Cu 1.90 3.24 9.09", "Cu 0.63 11.35 10.88", "Cu 0.63 7.02 10.94", "Cu 1.90 13.53 10.97", "Cu 1.90 4.74 11.00", "Cu 1.90 9.24 11.11", "Cu 0.63 15.73 11.40", "Cu 1.90 11.87 12.88", "Cu 0.63 5.56 12.90", "Cu 1.90 7.73 13.01", "Cu 1.90 14.37 13.22", "Cu 0.63 9.86 13.54", "Cu 1.90 3.61 13.71", "Cu 0.63 12.76 14.73", "Cu 1.90 6.12 14.88", "Cu 0.63 15.14 15.27", "Cu 1.90 8.52 15.32", "Cu 1.90 10.90 15.75", "Cu 0.63 4.34 15.94", "Cu 1.90 13.44 16.72", "Cu 0.63 6.89 16.83", "Cu 0.63 9.29 17.35", "Cu 1.90 15.84 17.36", "Cu 0.63 11.66 17.89", "Cu 1.90 5.12 18.01", "Cu 0.63 14.17 18.77", "Cu 1.90 7.62 18.88", "Cu 0.63 16.59 19.41", "Cu 1.90 10.00 19.42", "Cu 1.90 12.39 19.94", "Cu 0.63 5.84 20.05", "Cu 1.90 14.95 20.83", "Cu 0.63 8.38 21.02", "Cu 0.63 10.77 21.45", "Cu 1.90 17.28 21.50", "Cu 0.63 13.17 21.90", "Cu 1.90 6.53 22.05", "Cu 0.63 15.67 23.06", "Cu 1.90 9.43 23.23", "Cu 0.63 18.05 23.55", "Cu 0.63 11.55 23.76", "Cu 1.90 13.73 23.87", "Cu 0.63 7.41 23.90"]}, "notes_on_the_results": {"doubts": ["A lower candidate was set aside, since its grains had distorted to their middles or its relaxation hadn't ended.", "The grains are distorted even in their middles (an atom's neighbours lie up to 0.14 Å from their places), so the two boundaries interact. ", "Its other forms may differ from it only in their grains' thickness."]}, "run_times": ["search for the boundary's low forms, on the learned potential NEP89 (in LAMMPS) and the learned potential PET-MAD, 5 runs: 1,193 to 1,641 s each on 16 vCPUs (AMD EPYC, Intel Xeon).", "r²SCAN relaxation of the bulk, in our DFT code (1 atoms): 13 s on 16 vCPUs (AMD EPYC).", "r²SCAN relaxation of one form of the boundary, with single points of it and of the perfect crystal, in our DFT code, 7 runs (36 to 76 atoms): 116 to 231 s each on 16 vCPUs (AMD EPYC).", "search for the boundary's lowest vacancy and self-interstitial, on the search's potentials (216 atoms): 309 s on 16 vCPUs (AMD EPYC).", "r²SCAN relaxation of the boundary's supercell, in our DFT code, 2 runs (216 atoms): 38 to 66 s each on 16 vCPUs (AMD EPYC).", "search for the weakest cut, on the learned potential PET-MAD (72 atoms): 31 s on 16 vCPUs (AMD EPYC).", "r²SCAN relaxation and single point of the cleaved cell, in our DFT code, 2 runs (72 atoms): 492 to 521 s each on 16 vCPUs (AMD EPYC).", "r²SCAN single points of the bicrystal and the perfect crystal, in our DFT code, 3 runs (18 to 76 atoms): 828 to 958 s each on 16 vCPUs (AMD EPYC).", "PBEsol relaxation of the bulk, in our DFT code (1 atoms): 12 s on 16 vCPUs (AMD EPYC).", "PBEsol single points of the bicrystal and the perfect crystal, in our DFT code (72 atoms): 487 s on 16 vCPUs (AMD EPYC).", "PBEsol single point of the cleaved cell, in our DFT code (72 atoms): 360 s on 16 vCPUs (AMD EPYC).", "RPBE relaxation of the bulk, in our DFT code (1 atoms): 13 s on 16 vCPUs (AMD EPYC).", "RPBE single points of the bicrystal and the perfect crystal, in our DFT code (72 atoms): 453 s on 16 vCPUs (AMD EPYC).", "RPBE single point of the cleaved cell, in our DFT code (72 atoms): 303 s on 16 vCPUs (AMD EPYC)."]}